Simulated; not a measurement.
{"material": "amorphous Ta₄₈Ti₃₁Ni₂₁", "nominal_atomic_percent": {"Ni": 21.0, "Ta": 48.0, "Ti": 31.0}, "how_its_cells_were_made": "The learned potential PET-MAD-S 1.6 cooled 6 melts of about 100 atoms (starting temperature 2200 to 2300 K) at 17 to 55 K/ps, with its pressure corrected to DFT's, to 45% of their starting temperature, and then to 300 K in a few ps. VASP, in r²SCAN at one k-point, without spin, then relaxed each glass's atoms and volume at 0 K. So fast a quench leaves more disorder than a real glass has, and the composition may really crystallise or unmix.", "cell": "Number 5 of 6. One cell's values scatter about the glass's.", "atoms_in_the_cell": {"Ni": 21, "Ta": 48, "Ti": 31}, "structure": {"method": "A learned potential's quench, relaxed in r²SCAN by VASP.", "cubic_cell_side_angstrom": 11.773, "positions_angstrom": {"Ni": [[1.16, 1.14, 2.59], [3.34, 0.64, 3.43], [9.92, 2.7, 0.05], [10.13, 3.42, 4.17], [9.4, 5.88, 1.08], [10.63, 1.89, 2.31], [10.35, 11.52, 6.99], [1.16, 11.18, 6.21], [9.13, 9.09, 6.57], [2.0, 4.99, 1.61], [3.92, 1.58, 1.16], [1.79, 3.36, 7.72], [4.55, 2.51, 4.72], [8.82, 3.57, 2.14], [11.56, 8.34, 3.46], [2.7, 4.25, 5.03], [8.92, 11.24, 5.08], [9.95, 3.22, 8.15], [0.79, 3.37, 3.38], [7.75, 3.76, 4.71], [0.01, 9.62, 1.24]], "Ta": [[11.61, 2.51, 10.12], [1.0, 7.19, 9.26], [6.92, 7.95, 8.23], [2.06, 8.64, 5.13], [6.26, 9.18, 10.54], [2.56, 6.26, 6.66], [5.7, 3.72, 9.51], [1.13, 6.02, 3.75], [10.19, 10.9, 2.75], [2.93, 6.66, 11.7], [1.95, 9.18, 10.95], [3.22, 5.15, 9.19], [6.2, 3.19, 2.48], [2.71, 11.18, 1.07], [3.02, 2.29, 9.89], [8.44, 1.46, 3.69], [4.42, 8.68, 0.86], [3.99, 7.93, 9.12], [6.25, 1.02, 5.61], [7.72, 5.65, 3.11], [7.07, 7.75, 1.12], [2.93, 0.55, 7.92], [5.25, 5.71, 1.79], [8.76, 9.83, 8.95], [7.14, 0.03, 10.19], [11.39, 0.26, 0.56], [1.22, 4.7, 10.88], [4.71, 8.16, 6.14], [1.17, 11.74, 10.11], [6.17, 7.87, 3.68], [3.56, 6.91, 3.57], [0.21, 3.94, 5.72], [7.97, 5.33, 8.9], [5.37, 5.77, 7.61], [7.42, 4.52, 0.14], [9.95, 7.36, 8.32], [8.21, 1.09, 0.99], [0.16, 6.91, 0.62], [5.3, 5.07, 4.83], [10.1, 0.27, 9.72], [10.95, 9.1, 10.65], [8.78, 10.21, 0.13], [10.33, 5.85, 3.61], [4.14, 4.06, 0.05], [6.81, 9.94, 5.56], [10.3, 5.28, 10.49], [4.22, 9.86, 3.4], [8.28, 2.59, 9.84]], "Ti": [[0.2, 1.43, 7.5], [11.51, 7.05, 6.13], [2.59, 9.54, 7.83], [9.71, 8.14, 1.74], [5.54, 1.28, 8.32], [5.69, 6.35, 10.58], [1.4, 10.84, 3.63], [9.46, 5.0, 6.4], [5.66, 0.65, 2.97], [4.06, 3.31, 7.03], [5.76, 1.9, 11.58], [1.94, 8.54, 2.13], [2.17, 1.78, 5.22], [5.51, 10.37, 7.96], [6.98, 3.4, 6.97], [8.57, 7.42, 10.77], [4.13, 11.18, 10.32], [11.76, 4.97, 8.16], [3.33, 3.44, 2.84], [7.51, 10.34, 2.77], [11.1, 9.89, 5.26], [11.33, 1.05, 4.61], [7.53, 6.77, 5.92], [8.06, 0.37, 7.54], [3.86, 11.06, 5.74], [1.64, 2.34, 0.61], [8.93, 8.39, 4.27], [5.83, 11.04, 0.8], [9.44, 2.16, 6.16], [11.66, 9.85, 8.1], [11.29, 4.22, 1.41]]}}, "density": {"method": "The volume that VASP's r²SCAN gave after the learned potential's quench.", "known_error": "Against 31 measured amorphous metals it was 3% high on average, and its root-mean-square error in a change was 9%.", "g_per_cm3": 11.6}, "resistivity": {"method": "Calculated by the Kubo–Greenwood formula, in r²SCAN without spin, by our plane-wave PAW DFT code, at 500 eV on a shifted 3×3×3 mesh. The formula's delta function is broadened to a half-width of 0.1 eV at 1/e of its height. The conductivity is averaged over the axes. The structure is VASP's relaxed one, with no thermal motion, so the temperature enters only by the Fermi function. Spin–orbit coupling, localisation beyond the cell, and a real sample's impurities, voids and surfaces are left out.", "known_error": "It narrowly missed our bar on 93 measured amorphous metals with under 40% of Mn, Fe and Co. It was about 10% low on average, and the root-mean-square error of the logarithm was 26% (32% among films), against 53% for one constant. By a split made afterwards, the 71 that are based on transition metals give 21% against 28%, with 83% of clearly different pairs in the right order, where our bar is 85%. All ten that measure over 300 µΩ cm came out at 0.4 to 0.7 of that. Only one of the 93 held nitrogen, and none was a boride or phosphide of an early transition metal.", "at_300_k_microohm_cm": 154.0, "at_other_broadenings_microohm_cm": {"0.05 eV": 163.0, "0.2 eV": 151.0, "0.4 eV": 145.0}, "notes_on_the_results": {"cautions": ["Among the checked alloys that were calculated at 100 to 200 µΩ cm, one constant did as well as this method (22%), so a small difference from another such alloy may not be real."]}}, "density_of_states": {"method": "Our sums over the same levels, in r²SCAN without spin, by our plane-wave PAW DFT code, each broadened by exp(−x²/s²) with s = 0.15 eV, and counting both spins.", "known_error": "It wasn't checked against measurements. A measured Sommerfeld coefficient is larger than the bare one, by the electrons' coupling to vibrations and spins.", "at_the_fermi_level_per_ev_and_atom": 0.96}, "run_times": ["r²SCAN ground state and Kubo–Greenwood sums in our DFT code (100 atoms): 368 s on 16 vCPUs (AMD EPYC)."]}